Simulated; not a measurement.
{"material": "amorphous SiO₂/largely crystalline HfO₂ with an oxide layer of 75% Be and 25% Ca", "family": "dipole layers between amorphous silica and largely crystalline hafnia", "design": {"dopant": "Be", "codopant": "Ca", "share": 25}, "added_cations_1e14_per_cm2": {"Be": 5.44, "Ca": 1.81}, "method": "Learned potentials made this structure. NEP89 quenched the two films, and PET-MAD relaxed them, and then, with every mass set to 25 u, melted the middle of the stack at 5000 K, held it at 3200 K for 4.5 ps, cooled it to 1400 K in 9 ps and then to 100 K, and relaxed it. r²SCAN at 500 eV (PAW, Γ point, dipole correction) then relaxed it for up to 12 steps, towards 0.12 eV/Å. Atoms tagged 0 stayed where the potentials put them, and those tagged 2 moved as one body. The undoped stacks' and crystalline oxides' values were calculated beforehand in the DFT code, with the same PAW files. A threshold shift is the vacuum step of a blank, which is the same stack with a layer of HfO₂, less this stack's.", "check_against_measurements": "This method missed its check: for six elements, differences between mean shifts were 0.32 V off, where 0.25 was allowed and predicting no change gives 0.44. That supports a large change's direction, and not its size. The other quantities are unchecked. No measured shift was compared for Be. No measured shift was compared for Ca.", "limits": "There is no silicon channel, gate metal or fixed charge, and the layer was put at the interface by hand. The potentials have no explicit long-range electrostatics. PET-MAD's energies favour large dipoles more than r²SCAN's do, so it probably exaggerates differences between layers. The slab's free faces can set its gap. The melt's height is fixed by an assumed volume for each oxide, which the added thickness mostly repeats.", "note": "This is one small glass. Its step scatters from glass to glass by 0.6 to 1.2 V, depending on the layer, so only the mean of many is a prediction. A state's shares are as the DFT code divides it among the atoms, and another division would give other shares.", "zero_of_the_shifts": "The blank only adds HfO₂ to HfO₂, which should shift nothing, yet its vacuum step lies 0.26 ± 0.05 V from that of the stack with no layer, for an unknown cause. So the zero of these shifts is unsure by about that much, and those from the blank were mostly more negative than the measured ones. This layer's mean shift is negative from the blank and positive from the stack with no layer, so the calculation doesn't show which way it moves a threshold.", "threshold_shift_of_all_cells_V": {"mean": -0.222, "standard_error": 0.069, "cells": 128, "mean_from_the_stack_with_no_layer": 0.042}, "r2SCAN": {"vacuum_step_hafnia_less_silica_eV": -1.833, "slab_gap_eV": 4.055, "highest_filled_state_shares": {"O": 0.94, "Si": 0.02, "Hf": 0.02, "Be": 0.01, "Ca": 0.0}, "lowest_empty_state_shares": {"O": 0.4, "Si": 0.0, "Hf": 0.6, "Be": 0.0, "Ca": 0.0}, "threshold_shift_V": -0.073, "largest_force_left_eV_per_angstrom": 0.044, "dopants": {"Be": {"effective_coordination_number": 3.19, "oxygen_bond_angstrom": 1.576, "share_of_its_oxygens_on_Si": 0.41, "share_of_its_oxygens_on_Hf": 0.59}, "Ca": {"effective_coordination_number": 4.57, "oxygen_bond_angstrom": 2.446, "share_of_its_oxygens_on_Si": 0.8, "share_of_its_oxygens_on_Hf": 0.6}}, "Si_O_Si_bridges": 40, "oxygens_on_one_Si": 16, "O_O_bonds": 0}, "structure_from_the_learned_potentials": {"cell_angstrom": [10.5, 10.5, 28.0], "elements": "O O O O O Si O Si O O O O Si O Si O Si O Si O O O O Si O Si Si Si O Si O O O Si O Si Si O Si Si O O Si O O Si O Si O O O O O O O Si Si O O O O Si O O O O O O Si O O Si O Hf O O O O Hf Hf O O Hf O O Hf O O Hf O Hf O O O O O Hf O Hf O O O O O O O Hf O O O Hf Hf Hf O O Hf O Hf Hf O O O Hf Hf Hf O O O O O O Hf Hf Hf O O Hf O O O O O O Hf O Be O O Ca O Be Be O Be O Ca Be O Be O", "tags": "0001011101010110011000000001011011100000001011011100110001011111101111011222212112112211212122221211222212212112211212122211112221121112111112121111111111111111", "positions_angstrom": [[1.98, 3.914, 7.972], [7.871, 2.614, 8.09], [5.545, 5.747, 6.594], [3.715, 9.452, 13.229], [4.013, 0.08, 6.014], [2.043, 2.314, 11.311], [9.815, 10.35, 15.363], [0.484, 4.878, 11.743], [9.98, 6.447, 5.213], [6.594, 0.978, 11.812], [4.756, 4.007, 8.362], [1.147, 7.509, 14.699], [0.583, 4.335, 8.702], [5.529, 8.06, 10.59], [2.526, 10.149, 12.476], [0.914, 9.46, 8.952], [7.845, 2.907, 6.475], [0.766, 3.213, 12.01], [1.964, 0.048, 9.554], [8.814, 4.104, 5.954], [8.344, 1.584, 5.64], [6.611, 7.559, 8.271], [1.002, 4.284, 5.559], [5.262, 9.753, 6.63], [1.362, 9.98, 6.438], [8.335, 0.04, 6.162], [10.143, 5.045, 6.053], [7.695, 0.223, 10.841], [5.351, 8.254, 6.007], [7.965, 4.781, 11.529], [7.241, 0.081, 17.011], [2.798, 0.661, 8.266], [9.44, 5.164, 12.149], [7.433, 7.486, 15.352], [0.838, 4.996, 15.328], [9.176, 7.733, 5.851], [5.084, 4.227, 6.792], [10.095, 8.07, 7.148], [2.203, 3.553, 6.384], [0.196, 9.522, 7.503], [6.27, 3.27, 6.224], [4.989, 9.603, 8.217], [6.126, 2.541, 12.039], [9.394, 0.018, 7.417], [8.666, 1.376, 10.255], [4.482, 4.019, 9.977], [2.123, 1.965, 6.079], [1.671, 6.03, 14.365], [8.306, 9.538, 11.749], [4.557, 5.528, 10.447], [6.756, 10.362, 6.501], [8.835, 9.25, 5.233], [1.029, 9.773, 13.253], [5.429, 4.174, 15.36], [10.26, 2.956, 8.875], [2.582, 0.539, 6.667], [6.294, 7.138, 6.724], [2.601, 9.792, 10.847], [7.734, 7.048, 6.043], [3.098, 3.3, 10.595], [8.312, 4.078, 10.124], [0.612, 3.38, 15.426], [2.953, 5.102, 17.634], [1.41, 5.682, 12.766], [1.312, 1.38, 10.217], [10.331, 5.324, 7.655], [5.673, 3.074, 10.582], [0.773, 5.066, 10.158], [8.76, 2.715, 9.386], [2.543, 1.316, 12.476], [3.7, 4.014, 5.976], [6.007, 8.777, 9.219], [1.748, 2.924, 19.145], [1.883, 7.399, 21.26], [5.38, 0.716, 22.787], [0.132, 1.03, 20.961], [5.379, 3.523, 22.725], [3.226, 5.832, 14.685], [8.884, 2.149, 21.255], [1.07, 9.334, 15.481], [8.893, 10.179, 18.796], [1.88, 0.716, 22.783], [3.634, 3.513, 18.613], [4.653, 1.588, 15.465], [5.384, 8.776, 22.734], [5.384, 7.4, 21.264], [2.476, 0.033, 16.108], [2.262, 10.0, 18.751], [3.634, 10.065, 22.359], [1.976, 7.442, 19.13], [0.134, 10.067, 22.357], [1.956, 2.552, 15.286], [3.632, 1.031, 20.967], [8.883, 5.964, 22.785], [5.378, 5.963, 22.787], [7.137, 8.808, 20.782], [9.01, 1.094, 17.306], [0.132, 6.283, 20.965], [5.554, 1.242, 17.202], [5.538, 7.698, 19.184], [1.881, 5.963, 22.781], [3.632, 6.283, 20.965], [1.879, 3.524, 22.72], [7.132, 6.284, 20.972], [9.899, 3.155, 14.359], [3.626, 3.553, 20.77], [0.13, 4.812, 22.35], [5.204, 10.052, 18.272], [0.132, 8.804, 20.779], [0.487, 5.631, 18.057], [10.472, 3.784, 18.674], [3.628, 4.813, 22.351], [5.381, 2.149, 21.258], [8.593, 4.953, 18.289], [3.7, 7.566, 16.952], [7.134, 10.066, 22.363], [3.375, 1.814, 17.537], [1.881, 2.148, 21.251], [7.094, 9.053, 18.564], [1.886, 8.774, 22.729], [8.881, 3.525, 22.724], [0.127, 3.554, 20.767], [9.433, 9.915, 13.37], [4.512, 5.842, 16.152], [0.307, 9.327, 18.78], [9.414, 1.202, 12.82], [7.13, 3.557, 20.772], [7.133, 1.034, 20.974], [8.884, 8.776, 22.737], [7.41, 3.552, 12.515], [10.267, 2.994, 16.819], [7.131, 4.814, 22.356], [7.02, 3.776, 18.623], [3.766, 8.586, 18.59], [8.91, 7.648, 19.126], [8.887, 0.717, 22.784], [9.325, 6.662, 17.423], [7.589, 7.936, 16.951], [5.456, 2.338, 19.055], [7.271, 2.593, 16.975], [5.057, 2.682, 13.164], [3.641, 8.807, 20.778], [0.176, 8.276, 17.077], [8.884, 7.402, 21.265], [6.984, 6.019, 11.473], [4.924, 2.906, 14.639], [8.463, 6.189, 15.538], [5.912, 7.016, 15.093], [5.732, 8.675, 12.897], [8.911, 2.399, 19.057], [1.941, 6.187, 18.158], [2.12, 0.615, 17.636], [7.049, 9.965, 9.576], [10.14, 2.458, 13.049], [5.422, 4.751, 18.051], [7.697, 4.069, 14.912], [5.694, 6.469, 10.726], [7.864, 8.588, 14.245], [3.053, 1.546, 15.821], [0.452, 0.574, 17.679]]}, "structure_after_r2SCAN": {"cell_angstrom": [10.5, 10.5, 28.0], "elements": "O O O O O Si O Si O O O O Si O Si O Si O Si O O O O Si O Si Si Si O Si O O O Si O Si Si O Si Si O O Si O O Si O Si O O O O O O O Si Si O O O O Si O O O O O O Si O O Si O Hf O O O O Hf Hf O O Hf O O Hf O O Hf O Hf O O O O O Hf O Hf O O O O O O O Hf O O O Hf Hf Hf O O Hf O Hf Hf O O O Hf Hf Hf O O O O O O Hf Hf Hf O O Hf O O O O O O Hf O Be O O Ca O Be Be O Be O Ca Be O Be O", "tags": "0001011101010110011000000001011011100000001011011100110001011111101111011222212112112211212122221211222212212112211212122211112221121112111112121111111111111111", "positions_angstrom": [[1.98, 3.914, 7.972], [7.871, 2.614, 8.09], [5.545, 5.747, 6.594], [3.968, 9.448, 13.154], [4.013, 0.08, 6.014], [2.252, 2.299, 11.237], [10.476, 10.489, 15.276], [0.698, 4.875, 11.726], [9.98, 6.447, 5.213], [6.676, 0.984, 11.886], [4.756, 4.007, 8.362], [1.749, 7.59, 14.489], [0.583, 4.335, 8.702], [5.657, 8.058, 10.624], [2.831, 10.147, 12.317], [0.914, 9.46, 8.952], [7.845, 2.907, 6.475], [1.027, 3.218, 11.964], [2.007, 0.019, 9.53], [8.814, 4.104, 5.954], [8.344, 1.584, 5.64], [6.611, 7.559, 8.271], [1.002, 4.284, 5.559], [5.262, 9.753, 6.63], [1.362, 9.98, 6.438], [8.335, 0.04, 6.162], [10.143, 5.045, 6.053], [7.765, 0.262, 10.864], [5.351, 8.254, 6.007], [8.14, 4.814, 11.54], [8.03, 0.221, 16.838], [2.798, 0.661, 8.266], [9.646, 5.074, 12.204], [8.082, 7.543, 15.272], [1.53, 5.074, 15.198], [9.176, 7.733, 5.851], [5.084, 4.227, 6.792], [10.095, 8.07, 7.148], [2.203, 3.553, 6.384], [0.196, 9.522, 7.503], [6.27, 3.27, 6.224], [4.989, 9.603, 8.217], [6.252, 2.58, 11.995], [9.394, 0.018, 7.417], [8.668, 1.467, 10.292], [4.652, 4.008, 9.971], [2.123, 1.965, 6.079], [2.249, 6.109, 14.154], [8.509, 9.654, 11.763], [4.815, 5.485, 10.505], [6.756, 10.362, 6.501], [8.835, 9.25, 5.233], [1.34, 9.819, 13.068], [6.019, 4.224, 15.224], [10.26, 2.956, 8.875], [2.582, 0.539, 6.667], [6.294, 7.138, 6.724], [2.81, 9.753, 10.717], [7.734, 7.048, 6.043], [3.249, 3.312, 10.516], [8.392, 4.187, 10.081], [1.359, 3.455, 15.293], [3.726, 5.203, 17.438], [1.724, 5.698, 12.632], [1.394, 1.34, 10.256], [10.331, 5.324, 7.655], [5.845, 3.009, 10.49], [0.839, 5.081, 10.132], [8.757, 2.772, 9.381], [2.869, 1.304, 12.341], [3.7, 4.014, 5.976], [6.039, 8.792, 9.225], [2.589, 3.071, 18.988], [2.735, 7.579, 21.087], [6.232, 0.896, 22.615], [0.984, 1.209, 20.788], [6.231, 3.703, 22.552], [3.838, 5.963, 14.387], [9.735, 2.329, 21.082], [1.748, 9.441, 15.227], [9.688, 10.33, 18.611], [2.732, 0.896, 22.61], [4.458, 3.625, 18.43], [5.414, 1.623, 15.254], [6.236, 8.956, 22.561], [6.236, 7.58, 21.091], [3.156, 0.14, 15.903], [3.072, 10.105, 18.557], [4.485, 10.245, 22.186], [2.817, 7.549, 18.963], [0.986, 10.247, 22.184], [2.73, 2.673, 15.106], [4.484, 1.21, 20.794], [9.735, 6.144, 22.612], [6.23, 6.142, 22.614], [7.988, 8.988, 20.609], [9.823, 1.215, 17.104], [0.984, 6.462, 20.792], [6.347, 1.377, 16.998], [6.357, 7.866, 19.016], [2.733, 6.143, 22.608], [4.484, 6.463, 20.792], [2.731, 3.703, 22.547], [7.984, 6.464, 20.799], [10.544, 3.185, 14.362], [4.478, 3.733, 20.597], [0.982, 4.992, 22.177], [5.987, 10.182, 18.05], [0.984, 8.983, 20.606], [1.293, 5.782, 17.883], [11.292, 3.936, 18.525], [4.48, 4.993, 22.178], [6.233, 2.329, 21.085], [9.404, 5.104, 18.126], [4.433, 7.676, 16.754], [7.986, 10.246, 22.19], [4.174, 1.925, 17.34], [2.733, 2.328, 21.079], [7.884, 9.224, 18.394], [2.738, 8.954, 22.556], [9.733, 3.705, 22.551], [0.979, 3.734, 20.594], [9.784, 10.029, 13.319], [5.1, 5.916, 15.909], [1.09, 9.456, 18.596], [9.608, 1.343, 12.878], [7.982, 3.737, 20.599], [7.984, 1.214, 20.801], [9.736, 8.955, 22.564], [7.572, 3.552, 12.465], [11.12, 3.082, 16.727], [7.982, 4.994, 22.183], [7.842, 3.907, 18.446], [4.57, 8.705, 18.397], [9.794, 7.815, 18.94], [9.739, 0.897, 22.612], [10.12, 6.791, 17.245], [8.308, 8.013, 16.843], [6.281, 2.458, 18.873], [8.071, 2.743, 16.774], [5.126, 2.895, 13.033], [4.493, 8.987, 20.605], [0.969, 8.414, 16.876], [9.736, 7.582, 21.092], [7.212, 6.101, 11.557], [5.414, 3.015, 14.499], [9.149, 6.286, 15.39], [6.576, 7.062, 14.969], [6.08, 8.701, 12.902], [9.723, 2.572, 18.903], [2.742, 6.33, 17.967], [2.891, 0.702, 17.444], [7.075, 9.986, 9.623], [10.514, 2.489, 13.043], [6.227, 4.859, 17.884], [8.319, 4.148, 14.787], [5.89, 6.485, 10.793], [8.417, 8.713, 14.219], [3.792, 1.6, 15.63], [1.247, 0.718, 17.556]]}, "run_times": ["melt and quench of 2 cells with the learned potential PET-MAD, 64 runs (160 atoms): 3,147 to 11,234 s each on 4 vCPUs (AMD EPYC, Intel Xeon).", "r²SCAN relaxation, 128 runs (160 atoms): 100 to 1,109 s each on 16 vCPUs (AMD EPYC, Intel Xeon).", "HSE06 single point, 4 runs (160 atoms): 388 to 697 s each on 16 vCPUs (AMD EPYC, Intel Xeon)."]}